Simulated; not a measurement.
{"fragment": "SiH3SiH2", "formula": "Si2H5", "covered_by": "CH2CHCH2*, 6 in the cell, or 5.2 a nm²", "face": "NiSi₂(111)", "about": "Part of a network of reactions for the thermal atomic layer deposition of NiSi2 on itself. The slab was cut from the crystal at rev-vdW-DF2's lattice (a = 5.437 Å), and is 10.9 Å thick, with its lowest 50% of atoms held and Si outermost. In rev-vdW-DF2 it had the lowest surface energy of 18 endings of 9 low-index faces that aren't polar, each in its smallest cell, at chemical potentials midway between those of the film's equilibria with its two neighbouring solids. In rev-vdW-DF2's tests of this slab with Cl, CO and an adatom, a finer k-mesh than the energies' moved an energy of adsorption by up to 0.02 eV (2.5%), a wider cell (where the site was the same) by 0.009 eV (1.1%), and more held layers by 0.01 eV (1.2%), where the percentages are of those energies' mean size.", "method": "Plane-wave PAW DFT in our DFT code. rev-vdW-DF2 made the structures and vibrations, from starts that learned potentials proposed, and r²SCAN+rVV10, optB88-vdW and RPBE are single points on those structures. optB88-vdW is close kin to rev-vdW-DF2, so their agreement shows little. RPBE has no dispersion, so it binds large fragments too weakly, to the slab and to each other. A star marks what is adsorbed. Energies are electronic, with no zero-point energy unless they say so. PET-MAD ran with D3 dispersion. The slab is Ni36Si72, with its lowest 54 atoms held, in a cell of 1.15 nm² by 30 Å, with a dipole correction. Its k-mesh is 2×2 shifted for structures and 3×3 shifted for energies, which are extrapolated from a Gaussian smearing of 0.2 eV. Each energy had a search for lower electronic states. rev-vdW-DF2's also tested for a magnet, and the other methods have spin only where it found one. In a bond or a structure the slab's atoms are marked (s) and the layer's (l), and z is from the slab's highest atom under the layer alone. Atoms count as bonded within 1.22 times the sum of their covalent radii plus 0.1 Å, and hollows of different stacking aren't told apart. Wavenumbers are with the slab held still, so by the reduced mass the stretch of a bond to one of its atoms is too low, by up to about half where that atom is much the lighter. The layer is held still too, so the stretch of a heavy atom's bond to one of its light atoms can be several times too low. The layer's copies are spectators, and whatever the equation names is added to them. Every structure has that same count, which stay whole on the slab but are arranged anew, and its energy is taken against the layer alone, as its own search arranged it, which needn't be the lowest way. What is added can squeeze the spectators into the rest of a small cell, which can cost more than on a wide face at this coverage. Only a metal atom that is added, bare or in a complex, may bond to spectators, and not if one of its ligands is their like. Any other bond to one counts as another species, and so as another step. Whether such a layer would form, or last at a process's temperature, isn't tested here.", "the_layer_alone_in_rev-vdW-DF2": {"copies_by_their_bonds": {"C to 1 Si": 4, "C to 1 Si (×3)": 2}, "it_rebuilds_the_face": "It moves atoms of the slab by up to about 0.9 Å."}, "known_errors": ["Against 9 binding energies of H, O and small molecules on Ru, Rh and Ir, derived from measurements, the mean absolute error was 0.33 eV (29% of the mean size) in rev-vdW-DF2, 0.49 (43%) in r²SCAN+rVV10, 0.33 (29%) in optB88-vdW and 0.29 (25%) in RPBE. In rev-vdW-DF2, all of them were too strong. RPBE's error is mostly that of NH₃ and two alkanes, which it binds too weakly or not at all. In rev-vdW-DF2, 7 differences between them of over 0.2 eV (0.61 on average) were 25% off, and 100% had the right sign. So rev-vdW-DF2 missed our pass mark (0.2 eV and 25%, with differences under 50% off and 85% right in sign). Trends between faces are barely tested. No measured case had a halogen, a precursor or a large ligand, or was on Mo or a compound.", "That check is of clean faces. Among spectators only two values were checked, water's binding among O on Ru and CO's barrier to burning among O on Rh (with 0.44 of a layer, against the measured 0.5), and the mean absolute error was 0.18 eV (20% of the mean size) in rev-vdW-DF2, 0.33 (37%) in r²SCAN+rVV10, 0.18 (21%) in optB88-vdW and 0.27 (30%) in RPBE. These are too few for a pass.", "A lower arrangement may exist. A fragment that is no step's reactant has seldom had such a start.", "Of 161 random states and tops on covered faces, a search twice as long from another seed found one lower by over 0.1 eV for 29 (18%), by 1.12 eV at most, and only a higher one for 25. It found one for 1 of the 2 that had none.", "In 14 random cases with no spin in the narrower cells, VASP's r²SCAN+rVV10 gave the saddles' heights over their two ends within 0.008 eV of this program's on average (1.0% of their mean size), and 0.04 eV at worst."], "search": "The learned potential PET-MAD relaxed 121 starts, and then 64 changes to the lowest. Some were set aside, as it broke up (18 starts); it bonded to a spectator (16 starts); one of the slab's atoms left its site (6 starts); a spectator broke up (5 starts); a spectator rose out of contact with the slab (4 starts); two spectators came within bonding distance (3 starts). Another learned potential relaxed the lowest again. DFT relaxed 4 of the proposed structures.", "reaction": "2 SiH4(g) → SiH3SiH2* + 1.5 H2(g)", "its_energy_eV": {"covered": {"r²SCAN+rVV10": 0.05, "optB88-vdW": 0.1, "RPBE": 1.24, "signs": "agree"}, "clean": {"rev-vdW-DF2": -0.72, "r²SCAN+rVV10": -0.79, "optB88-vdW": -0.75, "RPBE": -0.15}}, "rise_from_the_clean_face_eV": {"r²SCAN+rVV10": 0.85, "optB88-vdW": 0.85, "RPBE": 1.39, "signs": "agree"}, "in_rev-vdW-DF2": {"bonded": "Si to 1 Ni and 1 Si; H to 1 Ni", "bonded_on_the_clean_face": "Si to 1 Si", "bonds_to_the_slab_Å": {"Si1–Si(s)": [2.32], "Si1–Ni(s)": [2.67], "H3–Ni(s)": [1.66]}, "own_bonds_Å": {"Si1–H2": 1.5, "Si1–H3": 1.59, "Si1–Si4": 2.37, "Si4–H5": 1.49, "Si4–H6": 1.49, "Si4–H7": 1.5}, "bader_charge_e": -0.19, "bader_charges_e": {"Si1": 0.99, "H2": -0.63, "H3": -0.56, "Si4": 1.94, "H5": -0.64, "H6": -0.64, "H7": -0.65}, "work_function_eV": {"the_layer_alone": 3.99, "with_it": 4.07}, "wavenumbers_cm-1": "80 104 115 168 200 291 407 456 463 487 671 747 838 903 913 1226 1533 2129 2136 2146 2191", "to_the_nearest_spectators_Å": ["H6–H(l) 2.49", "Si1–H(l) 2.64", "Si1–H(l) 3.04"], "structure_Å": "Si1 0.00 0.00 1.10; H2 -0.31 1.46 1.11; H3 1.45 -0.04 0.44; Si4 0.31 -0.44 3.41; H5 0.98 -1.73 3.71; H6 1.04 0.68 4.08; H7 -1.07 -0.49 3.98; Ni(s) 1.35 0.17 -1.20; Si(s) -1.54 -1.35 0.02; H(l) 0.72 3.08 3.47; H(l) -2.37 0.61 2.07; H(l) 0.69 -2.93 1.50"}, "notes_on_the_results": {"doubts": ["SiH3SiH2*, with the layer, moves an atom of the slab by about 1.15 Å, so it doesn't simply lie on the face as that was cut."]}, "run_times": ["a search for a fragment's layers with the learned potential PET-MAD (196 atoms): 9,263 s on 16 vCPUs (AMD EPYC).", "anneals by molecular dynamics, and relaxations with a learned potential, and not DFT (156 atoms): 119 s on one shared H100.", "relaxations with a learned potential, and not DFT, 2 runs (156 to 163 atoms): 1 s each on one shared H100.", "rev-vdW-DF2 relaxation of a slab in our DFT code, 9 runs (156 to 163 atoms): 159 to 388 s each on 16 vCPUs (AMD EPYC, Intel Xeon).", "rev-vdW-DF2 single point on a slab in our DFT code, with a search for lower electronic states, 4 runs (156 to 163 atoms): 41 to 478 s each on 16 vCPUs (AMD EPYC).", "a search for a fragment's poses with the learned potential PET-MAD (115 atoms): 299 s on 16 vCPUs (AMD EPYC).", "a search for a fragment's poses among spectators with the learned potential PET-MAD (163 atoms): 1,996 s on 16 vCPUs (AMD EPYC).", "r²SCAN+rVV10 single point on a slab in our DFT code, with a search for lower electronic states, 2 runs (156 to 163 atoms): 301 to 445 s each on 16 vCPUs (AMD EPYC).", "optB88-vdW single point on a slab in our DFT code, with a search for lower electronic states, 2 runs (156 to 163 atoms): 64 to 101 s each on 16 vCPUs (AMD EPYC).", "RPBE single point on a slab in our DFT code, with a search for lower electronic states, 2 runs (156 to 163 atoms): 54 to 98 s each on 16 vCPUs (AMD EPYC).", "rev-vdW-DF2 force constants of an adsorbate by finite differences in our DFT code, 2 runs (163 atoms): 282 to 504 s each on 16 vCPUs (AMD EPYC)."]}